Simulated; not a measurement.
{"formula": "YbAtF", "space_group": "P4/nmm", "property": "orbital make-up of the electronic states", "method": {"name": "r²SCAN+rVV10, with Löwdin's projections of the states", "program": "our DFT code", "known_error": "In our tests on 61 crystals, our DFT code and VASP agreed within 0.05 eV on a centre and 1 point on a share nine times in ten, but another choice of orbitals often changes a share by 10 to 60% of itself, and typically moves a centre by 0.1 eV, or by 0.3 for an early metal's d and 0.7 for a metal's p."}, "notes": ["Our DFT code projects the states on free atoms' orbitals, made orthogonal by Löwdin's method, and our own script averages over energy, so counts and shares are approximate.", "A shell's centre is the mean energy of the middle 80% of its filled states, over all its element's atoms, and its marks are the means around their 10% and 90% points. Its count includes its share of the bonds, so a formally empty shell has one too.", "What a shell has below the lowest energy that is counted, as in the 2s bands of N, O and F, is left out, so its count can be short.", "Energies are from the valence-band top, and states are counted down to −12 eV. A shell may have gaps between its marks, so its centre is a mean and needn't be a level. Weight in a distant band can pull a mark far out, and the centre too.", "The shares of the highest filled and the lowest empty state are means over any states that are degenerate with them. Those within 0.3 eV can differ, since a flatter band nearby can outweigh that state.", "The d shell of Yb is wide enough to take in part of the neighbours' states, so its weight in the filled states can be too high.", "These states are calculated without spin–orbit coupling, which would split At 6p and Yb 4f, and could mix or swap the make-up of the band edges.", "The remaining notes are on the crystal's structure and ground state.", "Nearly all the compounds of At from which the hull is built are copies of like elements' compounds, so a missing competing phase is likelier than usual.", "r²SCAN puts ytterbium's filled 4f states too high, so the real gap may be much wider than r²SCAN's.", "With spin–orbit coupling a gap in r²SCAN+rVV10 is usually too narrow, so it needn't be nearer the real one than the gap without."], "caution": "Some of these results are doubtful; see the notes after them.", "structure": {"origin_choice": 2, "cell": {"a": 4.045, "c": 9.276}, "sites": [["Yb", "2c", 0.25, 0.25, 0.1385], ["At", "2c", 0.25, 0.25, 0.6772], ["F", "2a", 0.75, 0.25, 0]], "relaxed_in": "r²SCAN+rVV10", "starting_structure": "a guess, made by putting other elements into another crystal's structure, with its cell estimated from like compounds, by learned potentials and a fit to DFT's volumes"}, "values": {"filled_shells": {"Yb 5d": {"electrons_per_atom": 0.9, "centre_eV": -6.12, "lower_mark_eV": -9.2, "upper_mark_eV": -3.0}, "Yb 4f": {"electrons_per_atom": 13.9, "centre_eV": -0.07, "lower_mark_eV": -0.1, "upper_mark_eV": 0.0}, "At 6p": {"electrons_per_atom": 5.2, "centre_eV": -4.44, "lower_mark_eV": -5.7, "upper_mark_eV": -3.4}, "F 2p": {"electrons_per_atom": 5.6, "centre_eV": -8.65, "lower_mark_eV": -9.3, "upper_mark_eV": -8.0}}, "shares_within_0.3_eV_of_the_valence_band_top_percent": {"Yb 4f": 99}, "shares_within_0.3_eV_of_the_conduction_band_bottom_percent": {"Yb 5d": 7, "At 6p": 5, "Yb 4f": 1, "the rest": 87}, "shares_of_the_highest_filled_state_percent": {"Yb 4f": 99, "F 2p": 1}, "shares_of_the_lowest_empty_state_percent": {"Yb 5d": 6, "At 6p": 3, "Yb 4f": 1, "the rest": 90}}, "ground_state": {"method": "r²SCAN+rVV10", "program": "our DFT code", "energy_above_hull_meV_per_atom": 0, "magnetic_order": "none"}, "notes_on_the_results": {"notes": ["The rest of the states lies in shells that aren't named, such as most elements' outer s, or in no orbital, as between the atoms. At the conduction-band bottom it is so large that the named shells are a poor description. Most metals' empty p shells aren't projected on, so their neighbours' counts and shares take in part of that weight.", "The remaining notes are on the crystal's structure and ground state.", "One compound that might be among its lowest competing phases, Yb₆At₁₃ (structure by analogy, space group P-1, with 38 atoms in its primitive cell), went uncalculated, so the energy above the hull may be too low.", "r²SCAN binds trivalent Yb too weakly, by about 0.6 eV for each Yb atom beyond its usual error, and divalent YbCl₂ by 0.4, in our tests against measurement. Spin–orbit coupling, left out unless a result names it, is strong in At. In our r²SCAN tests it raised four astatides' formation energies by 0.2 eV per At atom, lowered KAtF₄'s by as much, and narrowed the astatides' gaps by up to 0.9 eV.", "Spin–orbit coupling takes the ground state's density of states at the Fermi level from 0.00 to 1.47 per eV per atom."]}, "run_times": {"this_property": ["Our DFT code, r²SCAN+rVV10 single point with density of states (6 atoms, 196 k-points, 1,176-point k-mesh for the density of states): 13 s on 16 vCPUs (Intel Xeon)."]}}